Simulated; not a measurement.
{"formula": "HfW2O8", "space_group": "P-3m1", "property": "infrared spectrum", "method": {"name": "r²SCAN+rVV10, from the harmonic vibrations at Γ and the Born charges, with the response to a field in r²SCAN", "program": "dft", "known_error": "In our tests of r²SCAN on 200 measured infrared and Raman lines of 41 crystals, half of the frequencies were within 1.6% and nine in ten within 7%, soft ones worst, but no intensity was compared with a measurement."}, "notes": ["By symmetry, the optical modes are 4A1g + 5Eg, seen in Raman spectra alone; 4A2u + 5Eu, seen in infrared spectra alone; and A1u + A2g, seen in neither.", "Only a few kinds of bond are examined in naming a mode's motion, so it may also stretch others.", "The lines are at their harmonic, transverse frequencies. Stability away from Γ wasn't calculated. Intensities are areas, averaged over directions and for a mole of the formula as it's written. A relative one has the largest as 100, and is null where symmetry forbids the line. Brackets give the direction of the field that is absorbed. Only the main shares of the kinetic energy are given.", "The values leave out spin–orbit coupling.", "The remaining notes are on the crystal's structure and ground state.", "In a wide-gap oxide of Ti, V, Nb, Ta, Mo or W, the gap in r²SCAN+rVV10 is typically 0 to 15% below the measured edge of absorption, by our tests.", "With spin–orbit coupling a gap in r²SCAN+rVV10 is usually too narrow, so it needn't be nearer the real one than the gap without."], "caution": "Some of these results are doubtful; see the notes after them.", "structure": {"cell": {"a": 5.896, "c": 5.618}, "sites": [["Hf", "1a", 0, 0, 0], ["W", "2d", "1/3", "2/3", 0.3063], ["O", "2d", "1/3", "2/3", 0.6127], ["O", "6i", 0.1665, 0.8335, 0.2066]], "relaxed_in": "r²SCAN+rVV10", "starting_structure": "a calculated one from the Open Quantum Materials Database"}, "values": {"infrared_active_lines": 9, "strongest_line_cm-1": 788, "its_intensity_km_per_mol": 8266, "total_intensity_km_per_mol": 12048, "highest_polar_longitudinal_frequency_cm-1": 1024, "lines": [{"frequency_cm-1": 25, "symmetry": "Eg", "relative_intensity": null, "raman_active": true, "kinetic_energy": "O 77%, W 23%", "motion": "turns WO₄ groups"}, {"frequency_cm-1": 110, "symmetry": "A2g", "relative_intensity": null, "raman_active": false, "kinetic_energy": "O 100%", "motion": "turns WO₄ groups"}, {"frequency_cm-1": 134, "symmetry": "Eu (⊥ c)", "relative_intensity": 0, "raman_active": false, "kinetic_energy": "O 82%", "motion": "turns WO₄ groups"}, {"frequency_cm-1": 138, "symmetry": "A1g", "relative_intensity": null, "raman_active": true, "kinetic_energy": "W 87%", "motion": "shifts WO₄ groups"}, {"frequency_cm-1": 148, "symmetry": "Eg", "relative_intensity": null, "raman_active": true, "kinetic_energy": "W 51%, O 49%", "motion": "shifts WO₄ groups"}, {"frequency_cm-1": 172, "symmetry": "A1u", "relative_intensity": null, "raman_active": false, "kinetic_energy": "O 100%", "motion": "turns WO₄ groups"}, {"frequency_cm-1": 182, "symmetry": "A2u (∥ c)", "relative_intensity": 0, "raman_active": false, "kinetic_energy": "Hf 63%, W 31%"}, {"frequency_cm-1": 187, "symmetry": "Eu (⊥ c)", "relative_intensity": 13, "raman_active": false, "kinetic_energy": "Hf 59%, O 35%"}, {"frequency_cm-1": 289, "symmetry": "Eu (⊥ c)", "relative_intensity": 2, "raman_active": false, "kinetic_energy": "O 87%", "motion": "bends WO₄ groups"}, {"frequency_cm-1": 303, "symmetry": "A2u (∥ c)", "relative_intensity": 5, "raman_active": false, "kinetic_energy": "O 86%", "motion": "bends WO₄ groups"}, {"frequency_cm-1": 336, "symmetry": "Eg", "relative_intensity": null, "raman_active": true, "kinetic_energy": "O 98%", "motion": "bends WO₄ groups"}, {"frequency_cm-1": 338, "symmetry": "Eu (⊥ c)", "relative_intensity": 0, "raman_active": false, "kinetic_energy": "O 87%", "motion": "bends WO₄ groups"}, {"frequency_cm-1": 347, "symmetry": "Eg", "relative_intensity": null, "raman_active": true, "kinetic_energy": "O 85%, W 15%", "motion": "bends WO₄ groups"}, {"frequency_cm-1": 349, "symmetry": "A1g", "relative_intensity": null, "raman_active": true, "kinetic_energy": "O 97%", "motion": "bends WO₄ groups"}, {"frequency_cm-1": 788, "symmetry": "Eu (⊥ c)", "relative_intensity": 100, "raman_active": false, "kinetic_energy": "O 89%", "motion": "stretches W–O antisymmetrically"}, {"frequency_cm-1": 814, "symmetry": "Eg", "relative_intensity": null, "raman_active": true, "kinetic_energy": "O 91%", "motion": "stretches W–O antisymmetrically"}, {"frequency_cm-1": 901, "symmetry": "A2u (∥ c)", "relative_intensity": 25, "raman_active": false, "kinetic_energy": "O 91%", "motion": "stretches W–O antisymmetrically"}, {"frequency_cm-1": 950, "symmetry": "A1g", "relative_intensity": null, "raman_active": true, "kinetic_energy": "O 90%", "motion": "stretches W–O antisymmetrically"}, {"frequency_cm-1": 1021, "symmetry": "A2u (∥ c)", "relative_intensity": 0, "raman_active": false, "kinetic_energy": "O 98%", "motion": "stretches W–O symmetrically"}, {"frequency_cm-1": 1059, "symmetry": "A1g", "relative_intensity": null, "raman_active": true, "kinetic_energy": "O 100%", "motion": "stretches W–O symmetrically"}]}, "ground_state": {"method": "r²SCAN+rVV10", "program": "dft", "energy_above_hull_meV_per_atom": 77, "magnetic_order": "none"}, "notes_on_the_results": {"notes": ["The Born charges, as means over directions and each element's atoms, are 7.00 for Hf, 4.49 for W and −2.00 for O. A line's dipole needn't follow from the mean Born charges, since their principal values run from −5.03 to −0.70 for O.", "The lowest vibration at Γ, at 25 cm⁻¹, is too near zero to tell whether the crystal would distort."]}, "run_times": {"this_property": ["r²SCAN+rVV10 finite-difference Γ-point phonons with their ground state (11 atoms, 4×4×4 k-mesh): 28 s on 16 vCPUs (AMD EPYC).", "r²SCAN DFPT permittivity and Born charges with their ground state (11 atoms, 4×4×4 k-mesh, further k-points of its own for the field's response): 8 s on 16 vCPUs (AMD EPYC).", "Together these used 9.6 vCPU-minutes."]}}